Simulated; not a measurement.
{"formula": "Tl3Ni2CoF9", "space_group": "P-3m1", "property": "relaxed structure and formation energy", "method": {"name": "r²SCAN+U (U = 2.4 eV on Ni and 2.3 eV on Co)", "program": "our DFT code", "known_error": "On oxides and halides with a U in our tests, it missed measured formation enthalpies by 0.03 eV per atom and volumes by 1% on average. Its competing phases and elements may have used any of our builds. Put on one zero, their energies agreed within 0.13 meV per atom in nine of ten, but about one magnetic run in fifty ended in another state."}, "notes": ["A learned potential took the relaxation's first steps, and DFT finished it. No distortion of lower symmetry was looked for, except any that an order of spins or orbitals brings, so the crystal may be unstable against one.", "The values with spin–orbit coupling rest on a further run, with no atom moved and the spins started along c. All the others leave it out. In our tests on six compounds, our DFT code and VASP differed by 0.01 eV per atom on average in the coupling's effect on the formation energy.", "The hull is built from a list of measured and predicted phases of these elements, in the same method. Most of those were relaxed by a learned potential and then loosely by DFT, which in a few left the potential's cell as it was.", "The energies of the metals with a U, and of O₂, F₂ and Cl₂, each have a shift that is fitted to measured formation enthalpies.", "In our tests on fluorides of Cr and Co, the method favoured the metal's higher valence by about 0.2 eV per metal atom, which bears on the energy above the hull.", "A label such as Tl1 counts that element's sites, in the structure's order.", "The formation energy is relative to hcp Tl, Ni's fitted energy, Co's fitted energy and F₂'s fitted energy.", "Our list of phases has no other structure of this formula, so none was compared.", "Its gap is called direct or indirect in the zone of the magnetic cell, which is twice as large as the crystal's primitive cell and folds its bands.", "In our tests on five chlorides and bromides, the gap in r²SCAN with a U was up to 1.5 eV too narrow. We have tested no fluoride, whose gap may be several eV too narrow.", "r²SCAN+U can choose the wrong magnetic order, or give one to a crystal that really has none."], "caution": "Some of these results are doubtful; see the notes after them.", "values": {"formation_energy_eV_per_atom": -2.188, "energy_above_hull_meV_per_atom": 0, "band_gap_eV": 3.66, "gap_is_direct": true, "least_direct_gap_eV": 3.66, "density_g_per_cm3": 7.69, "volume_Å3_per_atom": 13.82, "magnetic_order": "antiferromagnetic", "kind_of_order_is_decided_in_this_method": true, "net_moment_μB_per_formula_unit": 0.0, "formation_energy_with_spin_orbit_eV_per_atom": -2.148, "band_gap_with_spin_orbit_eV": 3.6, "dimensions_of_bonding": 3, "is_polar": false, "nearest_neighbours_Å": {"Ni–F": 2.04, "Co–F": 2.07, "Tl–F": 2.9}, "neighbours": {"Tl1": "12 F at 2.90 Å [TlF₁₂ cuboctahedron]", "Tl2": "12 F at 2.90 Å [TlF₁₂ cuboctahedron]", "Ni": "6 F (3 at 2.04 and 3 at 2.05 Å) [NiF₆ octahedron]", "Co": "6 F at 2.07 Å [CoF₆ octahedron]", "F1": "2 Ni at 2.05 Å (180° apart) and 4 Tl at 2.90 Å", "F2": "1 Ni at 2.04 Å, 1 Co at 2.07 Å (Ni–F–Co 180°) and 4 Tl at 2.90 Å"}, "shortest_distances_of_other_pairs_Å": {"Tl–Ni": 3.54, "Tl–Co": 3.55}, "lowest_mixture_of_other_formulas": [{"formula": "TlNiF3", "space_group": "Pm-3m", "share_of_atoms": 0.667, "formation_energy_eV_per_atom": -2.176, "structure_is_from": "the Materials Project"}, {"formula": "TlCoF3", "space_group": "Pm-3m", "share_of_atoms": 0.333, "formation_energy_eV_per_atom": -2.211, "structure_is_from": "the Materials Project"}], "energy_above_that_mixture_meV_per_atom": -1}, "structure": {"cell": {"a": 5.805, "c": 7.102}, "sites": [["Tl", "1a", 0, 0, 0], ["Tl", "2d", "1/3", "2/3", 0.3325], ["Ni", "2d", "1/3", "2/3", 0.8344], ["Co", "1b", 0, 0, 0.5], ["F", "3e", 0.5, 0, 0], ["F", "6i", 0.1684, 0.8316, 0.6678]], "relaxed_in": "r²SCAN+U (U = 2.4 eV on Ni and 2.3 eV on Co)", "before_relaxation": {"source": "a calculated one from the Alexandria database", "space_group": "P-3m1", "cell": {"a": 5.887, "c": 7.21}, "sites": [["Tl", "1a", 0, 0, 0], ["Tl", "2d", "1/3", "2/3", 0.3325], ["Ni", "2d", "1/3", "2/3", 0.8343], ["Co", "1b", 0, 0, 0.5], ["F", "3e", 0.5, 0, 0], ["F", "6i", 0.1681, 0.8319, 0.6678]]}}, "notes_on_the_results": {"notes": ["Through its 12 F, Tl1 shares faces with 6 Tl, 6 Ni and 2 Co, and corners with 12 Tl. Through its 12 F, Tl2 shares faces with 6 Tl, 5 Ni and 3 Co, and corners with 12 Tl. Through its 6 F, Ni shares faces with 8 Tl, and corners with 3 Ni (Ni–F–Ni 180°) and 3 Co. Through its 6 F, Co shares faces with 8 Tl, and corners with 6 Ni.", "Occupations of the d shells' natural orbitals, out of 1 for each spin, with U = 2.3 eV on Co and 2.4 eV on Ni: Ni, majority 1.00 × 5 and minority 1.00 × 3, 0.10 × 2; Co, majority 1.00 × 3, 0.99 × 2 and minority 1.00 × 2, 0.08 × 2, 0.03.", "The electrons with a U may settle in several states, and this is the lowest that a search found in this cell."]}, "run_times": {"relaxation_and_ground_state": ["The learned potential PET-OMat, first guess at the structure, which DFT may not use (15 atoms): 8 s on 4 vCPUs (AMD EPYC).", "Our DFT code, r²SCAN+U single point, 10 runs: from 4 s (15 atoms, 4×4×4 k-mesh, light settings) to 12 s (30 atoms, 32 k-points, spin-polarised, light settings) on 4 vCPUs (AMD EPYC), summing to 92 s.", "Our DFT code, r²SCAN+U single point, 4 runs (30 atoms, 32 k-points, spin-polarised, light settings): 10 to 24 s each on 16 vCPUs, summing to 67 s.", "Our DFT code, r²SCAN+U search for the lowest filling of the orbitals, 2 runs (spin-polarised, light settings): 7 s (30 atoms, 9 k-points) and 47 s (15 atoms, 18 k-points) on 4 vCPUs (AMD EPYC).", "Our DFT code, r²SCAN+U relaxation, 3 runs (spin-polarised): from 7 s (15 atoms, 4×4×4 k-mesh, 5 steps) to 45 s (30 atoms, 144 k-points, 4 steps) on 16 vCPUs, summing to 59 s.", "Our DFT code, r²SCAN+U single point (15 atoms, 4×4×4 k-mesh, spin-polarised): 2.5 min on 4 vCPUs (AMD EPYC).", "Our DFT code, r²SCAN+U single point with band energies, 3 runs (30 atoms, spin-polarised): from 17 s (36 k-points, bands at 6 k-points) to 42 s (144 k-points, bands at 33 k-points) on 16 vCPUs (Intel Xeon), summing to 79 s.", "Our DFT code, r²SCAN+U+SOC single point with band energies (30 atoms, 36 k-points, bands at 6 k-points): 19 s on 16 vCPUs (AMD EPYC).", "Together these used 80 vCPU-minutes."]}}